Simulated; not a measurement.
{"formula": "PtP2S6", "space_group": "C2", "property": "spin–orbit splittings at the band edges", "method": {"name": "r²SCAN with spin–orbit coupling", "program": "dft", "known_error": "In our tests on 11 semiconductors with no atom heavier than tellurium, r²SCAN's split-off energies were typically 5% under the measured ones (in Carrier and Wei, arXiv:cond-mat/0403409), while its gaps are usually too narrow, and its spin splittings have had only one test against measurement (Sakano et al., arXiv:1205.3005)."}, "notes": ["The bands, and so the gap, were made self-consistent with spin–orbit coupling, with no atom moved.", "Coordinates of k are in the reciprocal axes of the conventional cell.", "The remaining notes are on the crystal's structure and ground state.", "The gap in r²SCAN+rVV10 is typically 20 to 30% too narrow, by our tests."], "values": {"r²SCAN_gap_without_the_coupling_eV": 1.27, "r²SCAN_gap_with_the_coupling_eV": 1.21, "valence_top_at": "near k = (0.33, 1, −0.15)", "conduction_bottom_at": "near k = (0.35, 0, −0.24)", "valence_spin_splitting_meV": 120, "conduction_spin_splitting_meV": 57}, "structure": {"cell": {"a": 5.784, "b": 10.016, "c": 6.705, "beta": 106.22}, "sites": [["Pt", "2a", 0, 0, 0], ["P", "4c", 0.0548, 0.6667, 0.1679], ["S", "4c", 0.2378, 0.8411, 0.2447], ["S", "4c", 0.2372, 0.1596, 0.2427], ["S", "4c", 0.2398, -0.0002, 0.7568]], "relaxed_in": "r²SCAN+rVV10", "starting_structure": "a calculated one from the Alexandria database"}, "ground_state": {"method": "r²SCAN+rVV10", "program": "dft", "energy_above_hull_meV_per_atom": 8, "magnetic_order": "none"}, "notes_on_the_results": {"notes": ["Without the coupling, neither edge is a threefold level that lies clear of the other bands, so no split-off energy is given.", "Spins at the valence edge: the band's two branches lie 121 meV apart, with their spins roughly along [1 0 2]. The edge is a valley away from the k-points at which time reversal makes them meet, so it has no linear coefficient. Of such points the band comes nearest to the edge at the zone-boundary point k = (0, 1, 0.5), 141 meV lower, near which its branches part by 2αk, with α of 0.09 eV Å along [2 0 −1] and under 0.05 across it.", "Spins at the conduction edge: the band's two branches lie 57 meV apart, with their spins roughly along [1 0 2]. The edge is a valley away from the k-points at which time reversal makes them meet, so it has no linear coefficient. Of such points the band comes nearest to the edge at the zone-boundary point k = (0, 1, 0.5), 152 meV higher, near which its branches part by 2αk, with α of 0.13 eV Å roughly along [1 0 1], 0.09 along [0 1 0], and next to nothing at right angles to both."]}, "run_times": {"this_property": ["r²SCAN single point, 2 runs (9 atoms): 7 s (48 k-points) and 19 s (192 k-points) on 4 vCPUs (AMD EPYC).", "r²SCAN single point with band energies, 3 runs (9 atoms, 48 k-points): from 9 s (bands at 10 k-points) to 23 s (bands at 120 k-points) on 4 vCPUs (AMD EPYC), summing to 44 s.", "r²SCAN+SOC single point with band energies (9 atoms, 48 k-points, with a search for the band edges over many further k-points): 23 s on 16 vCPUs (AMD EPYC).", "Together these used 11 vCPU-minutes."]}}